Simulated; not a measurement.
{"formula": "Ca(N3)2", "space_group": "Fddd", "property": "point defect", "of": {"defect": "P on N's site", "site": ["N", "16g", 0.125, 0.125, 0.4994]}, "method": {"name": "r²SCAN supercell at one k-point, searched from several starting structures in PBEsol, corrected for its size, and set against HSE06's band edges", "program": "VASP 6.6.1, with our DFT code for the band edges and the permittivity, and pydefect 0.10.1 for the correction", "known_error": "This sort of defect wasn't checked systematically, but donors' levels deeper than 0.1 eV were 0.4 eV from measured ones on average, and anion vacancies' 0.6 eV, and localised holes were up to 0.8 eV too deep; formation energies were 0.5 eV off for Schottky and Frenkel pairs, nearly all in halides, and a like calculation of neutral oxygen vacancies was 0.8 eV off."}, "notes": ["An electron that might trap itself beside it wasn't sought. Only the nearest neighbours are listed, so longer bonds may be left out. HSE06 often makes so wide a gap too narrow, by a few tenths of an eV or, in the widest, by over 2 eV, so levels may lie further from one edge or both than is given, and one just inside the true gap may be missed. The edges' error also passes into the formation energies of charged states, and of those with a shallow or localised carrier.", "The remaining notes are on the crystal's structure and ground state.", "r²SCAN makes azides too stable beside N₂. So an azide can seem stable though the real one would release energy by giving off N₂.", "The gap in r²SCAN is typically 20 to 30% too narrow, by our tests."], "caution": "Some of these results are doubtful; see the notes after them.", "values": {"host_band_gap_eV": 4.77, "stable_charges": [1, 0, -1, -2], "transition_levels": [{"charges": "+1/0", "above_valence_band_eV": 0.85, "below_conduction_band_eV": 3.92, "kind": "hole localised at the defect"}, {"charges": "0/-1", "above_valence_band_eV": 2.98, "below_conduction_band_eV": 1.79}, {"charges": "-1/-2", "above_valence_band_eV": 3.6, "below_conduction_band_eV": 1.16}], "formation_energy_with_fermi_level_at_valence_band_top_eV": {"+1": 4.09, "0": 4.94, "-1": 7.92, "-2": 11.53}, "formation_energy_with_fermi_level_in_mid_gap_eV": 4.94, "growth_for_these_energies": {"chemical_potentials_from_elements_at_0_K_eV": {"P": -4.09, "N": 0.0}, "in_equilibrium_with": ["the phases into which the crystal would decompose, in its place", "solid CaN₂ from the Materials Project", "solid Ca₂PN₃ from the Materials Project"]}, "unpaired_electrons": {"+1": 1, "0": 0, "-1": 1, "-2": 0}, "capture_of_a_carrier": {"charge_before": -1, "captures": "hole", "zero_phonon_line_eV": 2.98, "relaxation_energy_eV": 1.55, "mean_phonon_energy_meV": 74, "huang_rhys_factor": 20.9, "classical_barrier_to_nonradiative_capture_eV": 0.33, "emission_peak_if_radiative_eV": 1.43, "emission_width_at_300_K_eV": 0.85}}, "structure": {"origin_choice": 2, "cell": {"a": 5.909, "b": 11.049, "c": 11.28}, "sites": [["Ca", "8a", 0.125, 0.125, 0.125], ["N", "16g", 0.125, 0.125, 0.4994], ["N", "32h", 0.0261, 0.3065, 0.9986]], "relaxed_in": "r²SCAN", "starting_structure": "a calculated one from the Materials Project"}, "ground_state": {"method": "r²SCAN", "program": "our DFT code", "energy_above_hull_meV_per_atom": 86, "magnetic_order": "none"}, "notes_on_the_results": {"notes": ["Charges from +2 to −2 were calculated, in a supercell of 56 atoms whose images lie 9.9 Å apart. There, at one mean-value k-point, away from Γ, VASP relaxed 18 defect structures with PBEsol, and then, with r²SCAN, the best at each charge that the defect held. A relaxation stops, often at its first step in the second functional, once it is predicted to gain under 4 meV more in the first or 8 meV in the second, and that gain is counted. One that runs out of steps may have up to 50 meV left. The size correction (after Kumagai and Oba) uses a static permittivity of 5.1 to 9.6 by axis. Of two sites it is on the one that is lowest at a charge of 0, by 0.43 eV in PBEsol. Its other charges were started only there, and on another site its levels may differ.", "Aligned by the mean electrostatic potential, HSE06's valence-band top lies 0.45 eV below r²SCAN's, and its conduction-band bottom 0.38 eV above r²SCAN's, whose gap is 3.93 eV with the supercell's settings. Unless it is said below, a deep level stays put while those edges move, so its depth changes by that edge's shift.", "At the level (+1/0) the hole is localised on and around one N (one with 2 Ca and 1 P neighbours). Its energy is taken from the orbital that it empties, in the distorted cell with that orbital filled, since r²SCAN would spread it out, and moves with the valence-band top from r²SCAN to HSE06.", "At a charge of 0, it has 2 N at 1.51 Å, where N had 2 N at 1.17 Å, and lies 0.5 Å off the site. At a charge of −1, with one unpaired electron and 74% of the atoms' spin on two N, it has 3 N at 1.53 to 1.74 Å, where N had 2 N at 1.17 Å, and lies 0.6 Å off the site, and one N atom has moved 0.7 Å towards the defect's site. At a charge of −2, it has 2 N at 1.58 Å, where N had 2 N at 1.17 Å, and lies 0.7 Å off the site. At a charge of +1 the defect has the localised hole. 58% of its orbital is on one N, with 26% on another N nearby. The first N's bond to P, of 1.51 Å, lengthens by 0.04 Å, and its 2 bonds to Ca, of 2.36 to 2.46 Å, lengthen by between 0.06 and 0.19 Å. Another bond of 1.95 Å, between one N and one P, shortens by 0.20 Å.", "By these energies the crystal can't form from N₂ at 1000 K and 1 bar (−1.03 eV for N), so, of the growths that its competing phases allow, the one that needs the least of that gas is taken, whether or not it is the best. These energies put the crystal 77 meV per atom above its competing phases of other formulas, so it is taken as level with them, which narrows the chemical potentials' range or fixes them.", "At a charge of −1 the defect can capture a hole from the valence-band top, which frees 2.98 eV. The atoms then move, by 2.3 amu^½ Å in mass-weighted distance, and give 1.55 eV to phonons, so the emission peaks at 1.43 eV. Of that relaxation, 0.36 eV is the correction for the cell's size, mostly for the ions' polarisation beyond it. The motion and its forces are only those within the cell. By the forces that set off that motion, the phonons' mean energy is 74 meV, and so the Huang–Rhys factor is 21. That makes the band 0.80 eV wide at half its height in the cold, and 0.85 eV at 300 K. The two states' parabolas cross 0.33 eV up, which is the classical barrier to capture without light. Any error in HSE06's gap passes into these energies. Stiff modes rule the phonons' mean energy, so the Huang–Rhys factor is a lower bound. The hole is taken from its band's edge, though by this method it first traps itself in this crystal, by 0.67 eV, which would lower the zero-phonon line by as much. In our tests in GaN, this method's emission peaks were 0.15 to 0.9 eV too low.", "By this method a hole also traps itself in the perfect crystal, by 0.67 eV, so no more than the rest of its depth binds it to the defect.", "No growth is in equilibrium with so unstable a crystal. Its own atoms' chemical potentials are on average 0.08 eV higher than those that are used, and one element's may be many times that, which would shift the formation energies, but not the levels.", "The remaining notes are on the crystal's structure and ground state.", "Learned potentials relaxed some other structures of this formula and put them higher, and DFT didn't calculate them, so one may still be lower."]}, "run_times": {"this_property": ["Our DFT code, r²SCAN single point (14 atoms, 45 k-points): 6 s on 4 vCPUs (Intel Xeon Platinum 8259CL).", "Our DFT code, HSE06 single point with band energies (14 atoms, 45 k-points, bands at 4 k-points): 38 s on 16 vCPUs (AMD EPYC).", "Our DFT code, r²SCAN single point with band energies (14 atoms, 5×5×5 k-mesh, bands at 4 k-points): 9 s on 4 vCPUs (AMD EPYC).", "Our DFT code, r²SCAN DFPT Γ-point phonons, permittivity and Born charges with their ground state (14 atoms, 45 k-points, further k-points of its own for the field's response): 15 s on 16 vCPUs (AMD EPYC).", "pydefect, finite-size charge corrections, 34 runs: 2 to 7 s each on 4 vCPUs (AMD EPYC), summing to 1.9 min.", "Its runs, timed or not, include those on the perfect crystal, and any on an element, but not those behind its hull of competing phases."]}}